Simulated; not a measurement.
{"formula": "CaV2(PO4)3", "space_group": "C2", "property": "phonon spectrum", "method": {"name": "harmonic phonons by finite displacements in r²SCAN+U", "program": "The DFT code for the forces and phonopy 4.13 for the interpolation, with our own scripts for the force constants and sums", "known_error": "In our tests of r²SCAN on magnetic insulators, mostly with a U, the highest optical frequency at Γ, without any longitudinal shift, was typically 1% from the measured one and at worst 35% (17 crystals), and the entropy, which lacks the spins' part, up to 22% too low (4)."}, "notes": ["The force constants are from frozen waves at 6 distinct wavevectors, on a superlattice that is at least 17 Å across.", "The LO–TO splitting is from Born charges and ε∞ found by perturbation theory with PBEsol+U, on the crystal as relaxed in PBEsol+U, with a U of 2.4 eV on V, so the longitudinal modes and the highest frequency are less sure than the rest.", "The optical frequencies at Γ are without the shift of the longitudinal modes.", "The sums over the modes are given whether or not the crystal survives to each temperature, and leave out anharmonicity, thermal expansion and the spins' part.", "An instability between the calculated wavevectors could be missed, as could a weak one to a uniform strain.", "The Debye temperature is that of a Debye spectrum with the same mean frequency, and can lie far from the usual one, which rests on the sound waves.", "The dispersion's lines are in the reciprocal axes of the conventional cell, and run from Γ up to the wave that doubles the primitive cell. A point with * is interpolated, which is least sure for the lowest branches, and can make a real mode imaginary. At ζ = 0 the longitudinal modes have their shift for that direction. Only the lowest and the highest modes are listed, and … stands for the rest.", "Wavevectors q are in the reciprocal axes of the conventional cell.", "The remaining notes are on the crystal's structure and ground state.", "In our tests on oxides, the gap in r²SCAN with a U missed measured ones by 0.5 eV on average, and was about as often too wide as too narrow.", "r²SCAN+U can choose the wrong magnetic order, or give one to a crystal that really has none.", "With a U, an order of the d orbitals can distort a crystal far more than it really does."], "caution": "Some of these results are doubtful; see the notes after them.", "values": {"has_imaginary_modes": false, "highest_frequency_cm-1": 1203, "optical_frequencies_at_gamma_cm-1": [75, 77, 81, 106, 110, 118, 119, 135, 140, 142, 143, 169, 171, 172, 173, 180, 182, 182, 185, 185, 202, 209, 219, 221, 222, 224, 226, 228, 232, 238, 245, 250, 261, 264, 280, 283, 283, 288, 305, 305, 312, 320, 331, 333, 339, 346, 354, 355, 368, 377, 378, 384, 388, 421, 431, 432, 435, 436, 441, 460, 463, 472, 480, 524, 528, 532, 535, 542, 550, 551, 553, 554, 569, 571, 577, 633, 639, 642, 673, 673, 697, 891, 898, 926, 935, 958, 959, 967, 975, 980, 1011, 1028, 1037, 1040, 1042, 1049, 1055, 1056, 1065, 1072, 1090, 1107, 1120, 1122, 1181], "highest_longitudinal_frequency_at_gamma_cm-1": 1203, "frequencies_at_zone_boundary_cm-1": {"q = (1, 0, 0)": [55, 77, 80, 87, 95, 101, 105, 108, 111, 118, 125, 129, 134, 141, 147, 148, 148, 160, 165, 167, 172, 197, 198, 203, 210, 219, 221, 222, 232, 233, 237, 248, 248, 254, 265, 270, 275, 279, 287, 295, 298, 303, 309, 311, 320, 321, 337, 343, 350, 353, 356, 363, 368, 373, 392, 405, 414, 417, 431, 439, 446, 448, 460, 466, 471, 475, 529, 530, 535, 539, 546, 550, 553, 559, 562, 563, 568, 581, 640, 648, 660, 668, 673, 676, 877, 924, 932, 941, 945, 981, 982, 988, 1002, 1003, 1010, 1037, 1044, 1044, 1049, 1054, 1059, 1067, 1079, 1092, 1108, 1143, 1144, 1189], "q = (1/2, 1/2, 1/2)": [56, 71, 79, 87, 93, 103, 106, 108, 111, 117, 124, 129, 135, 140, 145, 146, 148, 163, 167, 169, 177, 194, 198, 204, 208, 216, 224, 229, 233, 233, 238, 244, 245, 258, 262, 271, 275, 277, 289, 291, 299, 302, 312, 315, 320, 325, 334, 344, 346, 352, 358, 364, 368, 368, 393, 406, 413, 416, 431, 438, 448, 449, 460, 463, 469, 478, 527, 530, 534, 535, 550, 552, 554, 559, 560, 563, 569, 581, 642, 647, 661, 668, 671, 676, 892, 914, 922, 942, 947, 977, 979, 992, 996, 1003, 1032, 1039, 1044, 1045, 1047, 1055, 1060, 1068, 1075, 1093, 1106, 1138, 1149, 1186], "q = (1, 0, 1/2)": [66, 70, 79, 79, 96, 99, 102, 104, 114, 114, 125, 127, 138, 141, 149, 156, 167, 175, 186, 187, 191, 194, 197, 198, 205, 207, 211, 214, 230, 235, 235, 243, 244, 246, 259, 263, 265, 272, 286, 288, 302, 304, 318, 320, 324, 332, 336, 336, 343, 343, 351, 351, 363, 366, 406, 411, 422, 425, 432, 434, 448, 451, 457, 465, 468, 470, 531, 531, 538, 540, 544, 548, 551, 554, 563, 565, 570, 576, 645, 647, 650, 667, 676, 683, 899, 899, 934, 944, 952, 964, 967, 987, 990, 1016, 1028, 1037, 1044, 1048, 1052, 1052, 1060, 1066, 1086, 1096, 1116, 1124, 1148, 1182], "q = (1/2, 1/2, 0)": [68, 71, 74, 81, 97, 100, 101, 104, 112, 115, 122, 125, 142, 144, 149, 158, 163, 171, 186, 189, 191, 195, 198, 201, 202, 209, 211, 214, 230, 231, 234, 240, 246, 248, 257, 263, 269, 273, 280, 290, 302, 304, 313, 317, 328, 334, 335, 336, 341, 347, 350, 355, 365, 372, 401, 411, 422, 426, 431, 437, 449, 450, 454, 462, 468, 472, 531, 532, 538, 541, 544, 548, 550, 555, 562, 567, 570, 575, 646, 647, 650, 668, 676, 680, 889, 915, 930, 943, 950, 965, 975, 981, 987, 1005, 1034, 1038, 1044, 1047, 1050, 1057, 1058, 1068, 1090, 1097, 1117, 1124, 1146, 1186], "q = (0, 0, 1/2)": [70, 70, 72, 78, 91, 95, 96, 101, 102, 102, 136, 143, 144, 145, 148, 152, 174, 176, 176, 182, 187, 190, 194, 196, 220, 223, 225, 232, 233, 239, 244, 244, 252, 253, 259, 260, 262, 267, 276, 277, 278, 300, 310, 313, 325, 327, 328, 329, 332, 336, 344, 348, 391, 395, 407, 408, 418, 431, 441, 443, 445, 447, 457, 457, 483, 496, 532, 533, 537, 541, 544, 548, 557, 558, 561, 570, 572, 575, 643, 646, 663, 666, 674, 683, 878, 912, 929, 941, 957, 961, 975, 980, 999, 1014, 1020, 1039, 1042, 1043, 1049, 1056, 1058, 1063, 1074, 1097, 1109, 1147, 1157, 1194]}, "dispersion_cm-1": {"(ζ, 0, 0)": {"ζ = 0": [0, 0, 0, 75, 77, 81, 106, 110, 118, 121, 138, 140, 142, 143, 170, 171, 172, "…", 1102, 1107, 1120, 1152, 1190], "ζ = 1/2*": [50, 60, 67, 82, 97, 102, 104, 108, 114, 122, 128, 131, 138, 141, 147, "…", 1094, 1107, 1130, 1151, 1189], "ζ = 1": [55, 77, 80, 87, 95, 101, 105, 108, 111, 118, 125, 129, 134, 141, 147, "…", 1092, 1108, 1143, 1144, 1189]}, "(0, ζ, 0)": {"ζ = 0": [0, 0, 0, 75, 77, 81, 106, 110, 119, 119, 135, 140, 143, 150, 169, 171, 172, "…", 1107, 1117, 1122, 1137, 1181], "ζ = 1/2*": [59, 69, 72, 76, 90, 91, 100, 104, 114, 115, 123, 127, 138, 148, 151, "…", 1101, 1115, 1131, 1140, 1186], "ζ = 1": [55, 77, 80, 87, 95, 101, 105, 108, 111, 118, 125, 129, 134, 141, 147, "…", 1092, 1108, 1143, 1144, 1189]}, "(0, 0, ζ)": {"ζ = 0": [0, 0, 0, 75, 77, 81, 106, 110, 118, 119, 135, 140, 142, 143, 171, 171, 172, "…", 1090, 1109, 1120, 1163, 1203], "ζ = 1/4*": [44, 48, 63, 77, 81, 92, 97, 101, 124, 127, 128, 132, 136, 143, 151, "…", 1094, 1103, 1138, 1160, 1199], "ζ = 1/2": [70, 70, 72, 78, 91, 95, 96, 101, 102, 102, 136, 143, 144, 145, 148, "…", 1097, 1109, 1147, 1157, 1194]}}, "density_of_states": {"bin_width_cm-1": 100, "percent_of_modes": [6, 16, 17, 13, 10, 11, 6, 0, 1, 7, 10, 4, 0]}, "mean_frequency_cm-1": 485, "mean_frequency_by_element_cm-1": {"Ca": 191, "V": 314, "P": 639, "O": 500}, "debye_temperature_of_the_mean_frequency_K": 931, "widest_gap_cm-1": 180, "branch_groups": [{"branches": 66, "range_cm-1": [0, 496], "kinetic_energy_percent": {"O": 67, "V": 16}}, {"branches": 12, "range_cm-1": [524, 581], "kinetic_energy_percent": {"O": 59, "P": 34}}, {"branches": 6, "range_cm-1": [633, 697], "kinetic_energy_percent": {"O": 65, "P": 28}}, {"branches": 23, "range_cm-1": [877, 1163], "kinetic_energy_percent": {"O": 71, "P": 28}}, {"branches": 1, "range_cm-1": [1181, 1203], "kinetic_energy_percent": {"O": 62, "P": 37}}], "zero_point_energy_meV_per_atom": 90.2, "vibrational_free_energy_meV_per_atom": {"50 K": 90, "100 K": 89, "200 K": 82, "298 K": 68, "600 K": -5, "1000 K": -153}, "vibrational_entropy_J_per_K_mol_atoms": {"50 K": 1.0, "100 K": 3.8, "200 K": 10.3, "298 K": 16.1, "600 K": 29.6, "1000 K": 41.2}, "isochoric_heat_capacity_J_per_K_mol_atoms": {"50 K": 2.3, "100 K": 6.4, "200 K": 12.6, "298 K": 16.4, "600 K": 21.6, "1000 K": 23.6}, "isochoric_specific_heat_at_298_K_J_per_g_K": 0.69, "mean_on_site_force_constant_N_per_m": {"Ca": 110, "V": 372, "P": 960, "O": 340}, "rms_displacement_along_one_axis_at_298_K_Å": {"Ca": 0.104, "V": 0.068, "P": 0.065, "O": 0.102}, "rms_displacement_along_one_axis_at_0_K_Å": {"Ca": 0.053, "V": 0.038, "P": 0.039, "O": 0.061}, "rms_displacement_by_axis_at_298_K_Å": {"Ca": {"a": 0.119, "b": 0.117, "c": 0.089}, "V": {"a": 0.071, "b": 0.072, "c": 0.064}, "P": {"a": 0.064, "b": 0.064, "c": 0.067}, "O": {"a": 0.103, "b": 0.104, "c": 0.101}}}, "structure": {"cell": {"a": 14.792, "b": 8.54, "c": 8.753, "beta": 124.6}, "sites": [["Ca", "4c", 0.249, 0, 0.2469], ["V", "4c", 0.1037, 0.0015, 0.8116], ["V", "4c", 0.1049, 0.5007, 0.3164], ["P", "2a", 0, 0.2118, 0], ["P", "2b", 0, 0.2881, 0.5], ["P", "4c", 0.1443, 0.6463, 0.9991], ["P", "4c", 0.1436, 0.8577, 0.5003], ["O", "4c", 0.0363, 0.9115, 0.3215], ["O", "4c", 0.0445, 0.5808, 0.8207], ["O", "4c", 0.0605, 0.1876, 0.6772], ["O", "4c", 0.0698, 0.3068, 0.1765], ["O", "4c", 0.0808, 0.1029, 0.9908], ["O", "4c", 0.0879, 0.3878, 0.5076], ["O", "4c", 0.1479, 0.619, 0.1728], ["O", "4c", 0.1502, 0.9043, 0.6757], ["O", "4c", 0.1531, 0.6793, 0.505], ["O", "4c", 0.1542, 0.8264, 0.9872], ["O", "4c", 0.2361, 0.9351, 0.4978], ["O", "4c", 0.2448, 0.5751, 0.011]], "relaxed_in": "r²SCAN+U (U = 1 eV on V)", "starting_structure": "a guess, made by putting other elements into another crystal's structure, and relaxing or resizing it with learned potentials"}, "ground_state": {"method": "r²SCAN+U", "program": "dft", "energy_above_hull_meV_per_atom": 1, "magnetic_order": "antiferromagnetic"}, "notes_on_the_results": {"notes": ["The zone's boundary is listed only where a wave doubles the cell. The softest mode there has 61% of its kinetic energy on O, 21% on Ca and 16% on V. O moves furthest.", "The forces are those of its calculated antiferromagnetic order at 0 K.", "Its d or f orbitals are ordered, and how its modes split depends on which of their states the search found.", "The remaining notes are on the crystal's structure and ground state.", "The crystal's structure is within 0.1 Å of space group R32.", "The crystal's relaxation began in space group R-3c with 36 atoms in the primitive cell, and didn't keep that symmetry."]}, "run_times": {"this_property": ["r²SCAN+U single point, 467 runs (spin-polarised): from 2.4 min (72 atoms, 64 k-points) to 14 min (144 atoms, 32 k-points) on 16 vCPUs, summing to 55 h.", "r²SCAN+U single point, 26 runs (144 atoms, 32 k-points, spin-polarised): 4.3 to 8.7 min each on 32 vCPUs, summing to 2.3 h.", "PBEsol+U single point, 3 runs (72 atoms, spin-polarised): from 27 s (15 k-points) to 3.0 min (72 k-points) on 16 vCPUs (AMD EPYC), summing to 4.0 min.", "PBEsol+U search for the lowest filling of the orbitals (72 atoms, 3 k-points, spin-polarised, light settings): 2.9 min on 16 vCPUs (AMD EPYC).", "PBEsol+U relaxation, 2 runs (72 atoms, spin-polarised): 2.3 min (24 k-points, 10 steps) and 2.4 min (64 k-points, 2 steps) on 16 vCPUs (AMD EPYC).", "PBEsol+U single point with band energies, 2 runs (72 atoms, 64 k-points, spin-polarised): 3.1 min (bands at 27 k-points) and 4.0 min (bands at 64 k-points) on 16 vCPUs (AMD EPYC).", "PBEsol+U DFPT permittivity and Born charges with their ground state (72 atoms, 64 k-points, spin-polarised): 4.6 h on 32 vCPUs (Intel Xeon).", "phonopy, phonon spectrum and thermal properties from given force constants (36 atoms): 23 s on 4 vCPUs (AMD EPYC).", "phonopy, phonon density of states from given force constants (36 atoms): 10 s on 4 vCPUs (AMD EPYC).", "phonopy, phonon dispersion from given force constants (36 atoms): 2 s on 4 vCPUs (AMD EPYC).", "Together these used 1116 vCPU-hours."]}}